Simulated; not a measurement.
{"formula": "Ca3Fe2Si3O12", "space_group": "Ia-3d", "property": "the elastic constants, and the bulk, shear and Young's moduli", "method": {"name": "small strains, starting from the crystal as relaxed in vdW-DF-cx", "program": "VASP 6.6.1", "run_in": "vdW-DF-cx", "as_run": ["VASP strained the relaxed crystal, in vdW-DF-cx."], "in_general": "The cell is strained slightly along each independent direction, its atoms are relaxed, and the elastic constants are read from the stresses, in the ground state's own method and magnetic order. The moduli are Hill's means for a dense polycrystal at 0 K. They say how a perfect crystal gives at first, and nothing of when it yields or breaks. Our DFT code, VASP or ABINIT gives the forces and stresses, and our own scripts fit the constants to them. Outside our DFT code they also relax the atoms, and they correct VASP's stress for its cutoff."}, "notes": ["VASP strained the relaxed crystal, in vdW-DF-cx."], "structure": {"cell": {"a": 12.067}, "sites": [["Ca", "24c", 0.125, 0, 0.25], ["Fe", "16a", 0, 0, 0], ["Si", "24d", 0.375, 0, 0.25], ["O", "96h", 0.039, 0.0503, 0.6555]], "relaxed_in": "vdW-DF-cx", "starting_structure": "a measured one from the Crystallography Open Database"}, "values": {"bulk_modulus_in_GPa": 146, "shear_modulus_in_GPa": 80, "Young's_modulus_in_GPa": 203}, "notes_on_the_results": {"notes": ["Elastic constants in GPa (atoms relaxed under strains of about 1%, averaged over magnetic domains): C₁₁ = 263, C₁₂ = 87.5, C₄₄ = 75.6.", "A polycrystal, by Hill's mean: bulk modulus 146 GPa, shear modulus 80.2 GPa, Young's modulus 203 GPa, Poisson's ratio 0.27."]}, "run_times": {"this_calculation": ["The learned potential PET-OMat, finite-difference Hessian to precondition DFT's relaxation, 5 runs (80 atoms): 30 to 58 s each on 4 vCPUs (AMD EPYC), summing to 3.8 min.", "VASP, vdW-DF-cx relaxation in a fixed cell for the elastic constants, 5 runs (80 atoms, 3×3×3 k-mesh, spin-polarised, 3 steps): 50 to 72 min each on 32 vCPUs (AMD EPYC), summing to 4.8 h.", "Together these used 153 vCPU-hours."]}}